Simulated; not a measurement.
{"formula": "Pt12Ga3Sb", "space_group": "P4/mmm", "property": "orbital make-up of the electronic states", "method": {"name": "r²SCAN, with Löwdin's projections of the states", "program": "our DFT code", "known_error": "In our tests on 61 crystals, our DFT code and VASP agreed within 0.05 eV on a centre and 1 point on a share nine times in ten, but another choice of orbitals often changes a share by 10 to 60% of itself, and typically moves a centre by 0.1 eV, or by 0.3 for an early metal's d and 0.7 for a metal's p."}, "notes": ["Our DFT code projects the states on free atoms' orbitals, made orthogonal by Löwdin's method, and our own script averages over energy, so counts and shares are approximate.", "A shell's centre is the mean energy of the middle 80% of its filled states, over all its element's atoms, and its marks are the means around their 10% and 90% points. Its count includes its share of the bonds, so a formally empty shell has one too.", "Energies are from the Fermi level, and states are counted down to −12 eV, or −17 for Ga 4s, Ga 4p, Sb 5s and Sb 5p. A shell may have gaps between its marks, so its centre is a mean and needn't be a level. Weight in a distant band can pull a mark far out, and the centre too.", "Densities of states are of both spins, and are converged to about 5%, except beside narrow peaks and in dips. Those at the Fermi level are averaged over about 0.1 eV, so beside a steep edge they take in its tail.", "The rest of the states lies in shells that aren't named, such as most elements' outer s, or in no orbital, as between the atoms. Most metals' empty p shells aren't projected on, so their neighbours' counts and shares take in part of that weight.", "These states are calculated without spin–orbit coupling, which would split Pt 5d and Sb 5p."], "structure": {"cell": {"a": 3.942, "c": 15.794}, "sites": [["Pt", "1a", 0, 0, 0], ["Pt", "1b", 0, 0, 0.5], ["Pt", "2g", 0, 0, 0.246], ["Pt", "4i", 0, 0.5, 0.1224], ["Pt", "4i", 0, 0.5, 0.3678], ["Ga", "1c", 0.5, 0.5, 0], ["Ga", "2h", 0.5, 0.5, 0.2402], ["Sb", "1d", 0.5, 0.5, 0.5]], "relaxed_in": "r²SCAN", "starting_structure": "a calculated one from the Alexandria database"}, "values": {"filled_shells": {"Pt 5d": {"electrons_per_atom": 9.0, "centre_eV": -3.51, "lower_mark_eV": -6.1, "upper_mark_eV": -1.2}, "Ga 4s": {"electrons_per_atom": 1.3, "centre_eV": -6.87, "lower_mark_eV": -9.7, "upper_mark_eV": -0.8}, "Ga 4p": {"electrons_per_atom": 2.1, "centre_eV": -5.05, "lower_mark_eV": -7.9, "upper_mark_eV": -1.9}, "Sb 5s": {"electrons_per_atom": 1.7, "centre_eV": -10.28, "lower_mark_eV": -12.7, "upper_mark_eV": -1.6}, "Sb 5p": {"electrons_per_atom": 3.0, "centre_eV": -6.1, "lower_mark_eV": -8.2, "upper_mark_eV": -2.5}}, "states_at_the_fermi_level_per_eV_per_atom": 0.44, "mean_states_per_eV_per_atom_in_ranges_from_the_fermi_level": {"−1.5 to 0 eV": 0.74, "−0.3 to 0 eV": 0.52, "0 to 0.3 eV": 0.38, "0 to 1.5 eV": 0.38}, "shares_at_the_fermi_level_percent": {"Pt 5d": 98, "Ga 4p": 1, "Sb 5p": 1, "the rest": 1}, "states_at_the_fermi_level_per_eV_per_atom_of_its_element": {"Pt 5d": 0.58, "Ga 4s": 0.002, "Ga 4p": 0.014, "Sb 5s": 0.001, "Sb 5p": 0.037}}, "ground_state": {"method": "r²SCAN", "program": "our DFT code", "energy_above_hull_meV_per_atom": 23, "magnetic_order": "none"}, "notes_on_the_results": {"notes": ["Within 1.5 eV of the Fermi level the density of states, per eV and atom and averaged over about 0.1 eV, is highest (1.27) at the lower end of that range. Within 1.5 eV of the Fermi level it is lowest (0.21) at +0.55 eV."]}, "run_times": {"this_property": ["Our DFT code, r²SCAN single point with density of states (16 atoms, 243 k-points, 1,445-point k-mesh for the density of states): 35 s on 16 vCPUs (AMD EPYC)."]}}